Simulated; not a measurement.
{"formula": "NaNbO2", "space_group": "P6_3/mmc", "property": "infrared spectrum", "method": {"name": "r²SCAN, from the harmonic vibrations at Γ and the Born charges", "program": "dft", "known_error": "In our tests of r²SCAN on 200 measured infrared and Raman lines of 41 crystals, half of the frequencies were within 1.6% and nine in ten within 7%, soft ones worst, but no intensity was compared with a measurement."}, "notes": ["By symmetry, the optical modes are A1g + E1g + 2E2g, seen in Raman spectra alone; 2A2u + 2E1u, seen in infrared spectra alone; and 2B1g + 2B2u + 2E2u, seen in neither.", "Only a few kinds of bond are examined in naming a mode's motion, so it may also stretch others.", "The lines are at their harmonic, transverse frequencies. Stability away from Γ wasn't calculated. Intensities are areas, averaged over directions and for a mole of the formula as it's written. A relative one has the largest as 100, and is null where symmetry forbids the line. Brackets give the direction of the field that is absorbed. Only the main shares of the kinetic energy are given.", "The remaining notes are on the crystal's structure and ground state.", "The gap in r²SCAN is typically 20 to 30% too narrow, by our tests."], "values": {"infrared_active_lines": 4, "strongest_line_cm-1": 451, "its_intensity_km_per_mol": 1027, "total_intensity_km_per_mol": 1423, "highest_polar_longitudinal_frequency_cm-1": 704, "lines": [{"frequency_cm-1": 79, "symmetry": "E2g", "relative_intensity": null, "raman_active": true, "kinetic_energy": "Nb 79%, O 21%"}, {"frequency_cm-1": 142, "symmetry": "B1g", "relative_intensity": null, "raman_active": false, "kinetic_energy": "Nb 79%, O 21%"}, {"frequency_cm-1": 172, "symmetry": "E2u", "relative_intensity": null, "raman_active": false, "kinetic_energy": "Na 96%"}, {"frequency_cm-1": 193, "symmetry": "E1u (⊥ c)", "relative_intensity": 2, "raman_active": false, "kinetic_energy": "Na 82%, Nb 17%"}, {"frequency_cm-1": 310, "symmetry": "A2u (∥ c)", "relative_intensity": 12, "raman_active": false, "kinetic_energy": "Na 84%"}, {"frequency_cm-1": 316, "symmetry": "B2u", "relative_intensity": null, "raman_active": false, "kinetic_energy": "Na 94%"}, {"frequency_cm-1": 423, "symmetry": "E1g", "relative_intensity": null, "raman_active": true, "kinetic_energy": "O 100%", "motion": "stretches Nb–O"}, {"frequency_cm-1": 427, "symmetry": "E2u", "relative_intensity": null, "raman_active": false, "kinetic_energy": "O 96%", "motion": "stretches Nb–O"}, {"frequency_cm-1": 448, "symmetry": "E2g", "relative_intensity": null, "raman_active": true, "kinetic_energy": "O 79%, Nb 21%", "motion": "stretches Nb–O"}, {"frequency_cm-1": 451, "symmetry": "E1u (⊥ c)", "relative_intensity": 100, "raman_active": false, "kinetic_energy": "O 78%, Nb 20%", "motion": "stretches Nb–O"}, {"frequency_cm-1": 629, "symmetry": "A2u (∥ c)", "relative_intensity": 25, "raman_active": false, "kinetic_energy": "O 75%, Nb 25%", "motion": "stretches Nb–O"}, {"frequency_cm-1": 638, "symmetry": "A1g", "relative_intensity": null, "raman_active": true, "kinetic_energy": "O 100%", "motion": "stretches Nb–O"}, {"frequency_cm-1": 652, "symmetry": "B2u", "relative_intensity": null, "raman_active": false, "kinetic_energy": "O 94%", "motion": "stretches Nb–O"}, {"frequency_cm-1": 698, "symmetry": "B1g", "relative_intensity": null, "raman_active": false, "kinetic_energy": "O 79%, Nb 21%", "motion": "stretches Nb–O"}]}, "structure": {"cell": {"a": 2.957, "c": 11.507}, "sites": [["Na", "2a", 0, 0, 0], ["Nb", "2c", "1/3", "2/3", 0.25], ["O", "4f", "1/3", "2/3", 0.6367]], "relaxed_in": "r²SCAN", "starting_structure": "a measured one from the Crystallography Open Database"}, "ground_state": {"method": "r²SCAN", "program": "dft", "energy_above_hull_meV_per_atom": 0, "magnetic_order": "none"}, "notes_on_the_results": {"notes": ["The Born charges, as means over directions and each element's atoms, are 1.15 for Na, 2.25 for Nb and −1.70 for O. A line's dipole needn't follow from the mean Born charges, since their principal values run from 0.95 to 1.57 for Na and from 1.32 to 2.71 for Nb."]}, "run_times": {"this_property": ["r²SCAN DFPT Γ-point phonons, permittivity and Born charges with their ground state (8 atoms, 243 k-points, further k-points of its own for the field's response): 12 s on 16 vCPUs (AMD EPYC)."]}}